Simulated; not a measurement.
{"series": "the step X–H + H on an anion → bare X + H₂, in a cell of charge +1 (X is the site's own atom), at the dangling bonds in a stack of Si₃N₄ on the polar faces of Al₀.₂₅Ga₀.₇₅N", "what_changes": "the site", "about": "These values are gathered from the members' own records, and the series may have further members that aren't given here. A pair of members is compared in the methods that have both. The methods disagree on it if two put it in opposite orders, each by more than any stated margin, and it's otherwise too close to tell if one is within that margin. Signs are counted likewise. A percentage is null where the mean size is within the margin. Agreement between methods doesn't show that they're right.", "quantities": [{"quantity": "the barrier from the start, in eV", "methods_and_checks": ["Plane-wave PAW DFT, with waves that fade out about a cutoff of 510 eV and end at 561, the one k-point (¼, ¼, ¼) and 0.01 eV of Gaussian smearing. A learned potential proposed each route, and r²SCAN and HSE06 each relaxed its ends and its elastic band, unless a member's note says otherwise. The other hybrids are single points on HSE06's path, and the other functionals on r²SCAN's. Each member has its own lowest route, so the partner atoms can differ, as well as what the series changes. A route has a start and an end. Each is this route's own local minimum, with the reactants or the products side by side, and their lowest form can lie well under it. A site alone was relaxed once from the clean stack's structure, with no search for lower forms. Against 10 measured activation energies of H₂'s reaction with dangling bonds and of the H's loss, with zero-point terms, HSE06 was 0.35 eV off on average (16% of their size). That missed our marks, but beat predicting no change between like cases. The others' mean misses were: HISS 0.36 eV (17%), r²SCAN 0.39 eV (18%). At the Si and Ge of a channel, its barriers counted from H₂ in the gas were on average 0.33 eV too low (21%), and its energies to free an H atom 0.48 eV too high (18%). Some of the measured barriers count from H₂ dissolved in the oxide, which could move that first error by 0.1 eV (6%) either way. Those are all in Si, SiGe, SiC or SiO₂, and no other material's, passivant's or step's energy was checked. For Si₃N₄ on the polar faces of Al₀.₂₅Ga₀.₇₅N, the HSE06 barrier for holes from Al₀.₂₅Ga₀.₇₅N into amorphous Si₃N₄, at its (0001) face, is 0.83 eV (19% of the latter layer's calculated gap) under one laboratory's measurement. For Si₃N₄ on the polar faces of Al₀.₂₅Ga₀.₇₅N, the HSE06 barrier for electrons from Al₀.₂₅Ga₀.₇₅N into amorphous Si₃N₄, at its (0001) face, is 0.70 eV (94%) over one laboratory's measurement. At the nitride's K centre (a dangling bond on Si with three N behind it), HSE06 had the neutral's spin on that Si, as measured, at 6 of 6 sites, and the measured negative U at 2 of 6 sites (with no value at 1). The mean of its two levels was 1.22 eV too low (27% of the gap). This is no independent check. "], "members": [{"member": "a dangling bond on Al, backed by three N, at H159, 0.7 Å into the Al₀.₂₅Ga₀.₇₅N from interface 1, the metal face, (0001), of Al₀.₂₅Ga₀.₇₅N under Si₃N₄", "HSE06": 1.09, "HISS": 1.15, "r²SCAN": 1.09}, {"member": "a dangling bond on Ga, backed by three N, at H160, 0.6 Å into the Al₀.₂₅Ga₀.₇₅N from interface 1, the metal face, (0001), of Al₀.₂₅Ga₀.₇₅N under Si₃N₄", "HSE06": 1.35, "HISS": 1.45, "r²SCAN": 1.3}, {"member": "a dangling bond on N, backed by two Ga and one Al, at H161, 1.0 Å into the Al₀.₂₅Ga₀.₇₅N from interface 2, the N face, (000-1), of Al₀.₂₅Ga₀.₇₅N under Si₃N₄", "note": "In HSE06 and r²SCAN the step between the relaxed ends differs from its name, as Si204–N237 also breaks and N14–Si204 also forms. In HSE06 and r²SCAN the end reacted as it relaxed, so it was relaxed again with N14–H293 and N7–H294 held apart, at about a learned potential's distance. It is no minimum, and energies that count from it depend on that distance. In HSE06 the end's H₂ is stretched, so it is bound to the site and not free. In HSE06 and r²SCAN the program warned that the band's barrier is doubtful. In HSE06 and r²SCAN no point of the path is higher than its end, which stands for the top. In HSE06 the path from the end has to climb at least 1.44 eV out of a well past the top, which is more than its barrier. So no rate is given that way. In HSE06 the path passes a well of at least 1.44 eV, so it is more than one step, and only one of its tops was climbed. In HSE06 the path dips at least 0.45 eV under its start on that side of the top, so the barrier from that dip is higher. In r²SCAN the path from the end has to climb at least 1.31 eV out of a well past the top, which is more than its barrier. So no rate is given that way. In r²SCAN the path passes a well of at least 1.31 eV, so it is more than one step, and only one of its tops was climbed. In r²SCAN the path dips at least 0.46 eV under its start on that side of the top, so the barrier from that dip is higher.", "HSE06": 4.68, "HISS": 5.09, "r²SCAN": 4.03}, {"member": "a dangling bond on N, backed by two Ga and one Al, at H163, 0.9 Å into the Al₀.₂₅Ga₀.₇₅N from interface 2, the N face, (000-1), of Al₀.₂₅Ga₀.₇₅N under Si₃N₄", "HSE06": 5.95, "HISS": 6.06}, {"member": "a dangling bond on N, backed by two Ga and one Al, at H164, 0.8 Å into the Al₀.₂₅Ga₀.₇₅N from interface 2, the N face, (000-1), of Al₀.₂₅Ga₀.₇₅N under Si₃N₄", "note": "In HSE06 and r²SCAN the program warned that an end may lie above its minimum, which would make the barrier from it too low. In HSE06 the path from the end has to climb at least 0.56 eV out of a well past the top, which is more than its barrier. So no rate is given that way. In HSE06 the path passes a well of at least 0.56 eV, so it is more than one step, and only one of its tops was climbed. In HSE06 and r²SCAN the path dips at least 0.08 eV under its start on that side of the top, so the barrier from that dip is higher. In r²SCAN the path from the end has to climb at least 0.60 eV out of a well past the top, which is more than its barrier. So no rate is given that way. In r²SCAN the path passes a well of at least 0.60 eV, so it is more than one step, and only one of its tops was climbed.", "HSE06": 5.98, "HISS": 6.14, "r²SCAN": 5.42}, {"member": "a dangling bond on N, backed by two Si and one Al, at H154, 1.2 Å into the amorphous Si₃N₄ from interface 1, the metal face, (0001), of Al₀.₂₅Ga₀.₇₅N under Si₃N₄", "note": "In HSE06 and r²SCAN the program warned that an end may lie above its minimum, which would make the barrier from it too low. In HSE06 and r²SCAN the end lies under 0.03 eV below the top, and so is hardly a minimum. In HSE06 the path from the end has to climb at least 1.31 eV out of a well past the top, which is more than its barrier. So no rate is given that way. In HSE06 the path passes a well of at least 1.31 eV, so it is more than one step, and only one of its tops was climbed. In r²SCAN the path from the end has to climb at least 1.14 eV out of a well past the top, which is more than its barrier. So no rate is given that way. In r²SCAN the path passes a well of at least 1.14 eV, so it is more than one step, and only one of its tops was climbed.", "HSE06": 4.98, "HISS": 5.55, "r²SCAN": 4.17}, {"member": "a dangling bond on N, backed by two Si and one Ga, at H158, 1.4 Å into the amorphous Si₃N₄ from interface 1, the metal face, (0001), of Al₀.₂₅Ga₀.₇₅N under Si₃N₄", "HSE06": 5.21, "HISS": 5.53, "r²SCAN": 4.49}, {"member": "a dangling bond on N, backed by two Si, at H172, 3.3 Å into the amorphous Si₃N₄ from interface 2, the N face, (000-1), of Al₀.₂₅Ga₀.₇₅N under Si₃N₄", "note": "The two functionals' paths differ, so only the values on HSE06's are given here. In HSE06 the step between the relaxed ends differs from its name, as Si221–N251 also breaks and N171–N251 also forms. In HSE06 the program warned that an end may lie above its minimum, which would make the barrier from it too low. In HSE06 the path passes a well of at least 2.55 eV, so it is more than one step, and only one of its tops was climbed. In HSE06 the path dips at least 2.55 eV under its end on that side of the top, so the barrier from that dip is higher. The two paths differ in whether Si221–N251 and N171–N251 change, so some of the functionals' spread may come from that. HSE06's end relaxed to another structure than r²SCAN's, with an atom over 0.7 Å away, so their reaction energies and the barriers from there can't be compared. An H lies between its bonds at only one of HSE06's and r²SCAN's tops. So r²SCAN's zero-point terms may not suit the hybrids' barriers, and neither the hybrids' rates nor an isotope ratio is given.", "HSE06": 4.35, "HISS": 4.51}, {"member": "a dangling bond on N, backed by two Si, at H178, 5.2 Å into the amorphous Si₃N₄ from interface 1, the metal face, (0001), of Al₀.₂₅Ga₀.₇₅N under Si₃N₄", "note": "In HSE06 and r²SCAN the step between the relaxed ends differs from its name, as H160–Si201 also breaks and N177–N241 also forms. The two paths differ in whether Ga137–H160 changes, so some of the functionals' spread may come from that.", "r²SCAN": 5.0}, {"member": "a dangling bond on Si, backed by three N, at H166, 5.1 Å into the amorphous Si₃N₄ from interface 2, the N face, (000-1), of Al₀.₂₅Ga₀.₇₅N under Si₃N₄", "note": "In HSE06 and r²SCAN the end's H₂ is stretched, so it is bound to the site and not free. In r²SCAN another route's start, with the reactants placed otherwise, lies 0.22 eV under this one's, so the barrier from there is that much higher.", "HSE06": 1.88, "HISS": 2.04, "r²SCAN": 1.81}, {"member": "a dangling bond on Si, backed by three N, at H168, 1.0 Å into the amorphous Si₃N₄ from interface 2, the N face, (000-1), of Al₀.₂₅Ga₀.₇₅N under Si₃N₄", "note": "In HSE06 the step between the relaxed ends differs from its name, as N179–Si189 also breaks. In HSE06 and r²SCAN the end lies under 0.03 eV below the top, and so is hardly a minimum. The two paths differ in whether N179–Si189 changes, so some of the functionals' spread may come from that.", "HSE06": 1.87, "HISS": 1.98, "r²SCAN": 1.84}], "agreement": {"margin": 0.05, "all methods": {"on_each_member's_sign": {"agree": 10, "disagree": 0}, "on_each_pair's_order": {"agree": 42, "disagree": 0, "too_close_to_tell": 3}}, "HISS against HSE06": {"on_each_member's_sign": {"agree": 10, "disagree": 0}, "on_each_pair's_order": {"agree": 42, "disagree": 0, "too_close_to_tell": 3}, "mean_difference": 0.216, "mean_absolute_difference_as_percent_of_the_mean_size": 5.8, "mean_absolute_difference_in_changes_between_members_as_percent_of_their_mean_size": 7.8}, "r²SCAN against HSE06": {"on_each_member's_sign": {"agree": 8, "disagree": 0}, "on_each_pair's_order": {"agree": 27, "disagree": 0, "too_close_to_tell": 1}, "mean_difference": -0.361, "mean_absolute_difference_as_percent_of_the_mean_size": 10.7, "mean_absolute_difference_in_changes_between_members_as_percent_of_their_mean_size": 17.4}}}, {"quantity": "the reverse barrier, in eV", "methods_and_checks": ["Plane-wave PAW DFT, with waves that fade out about a cutoff of 510 eV and end at 561, the one k-point (¼, ¼, ¼) and 0.01 eV of Gaussian smearing. A learned potential proposed each route, and r²SCAN and HSE06 each relaxed its ends and its elastic band, unless a member's note says otherwise. The other hybrids are single points on HSE06's path, and the other functionals on r²SCAN's. Each member has its own lowest route, so the partner atoms can differ, as well as what the series changes. A route has a start and an end. Each is this route's own local minimum, with the reactants or the products side by side, and their lowest form can lie well under it. A site alone was relaxed once from the clean stack's structure, with no search for lower forms. Against 10 measured activation energies of H₂'s reaction with dangling bonds and of the H's loss, with zero-point terms, HSE06 was 0.35 eV off on average (16% of their size). That missed our marks, but beat predicting no change between like cases. The others' mean misses were: HISS 0.36 eV (17%), r²SCAN 0.39 eV (18%). At the Si and Ge of a channel, its barriers counted from H₂ in the gas were on average 0.33 eV too low (21%), and its energies to free an H atom 0.48 eV too high (18%). Some of the measured barriers count from H₂ dissolved in the oxide, which could move that first error by 0.1 eV (6%) either way. Those are all in Si, SiGe, SiC or SiO₂, and no other material's, passivant's or step's energy was checked. For Si₃N₄ on the polar faces of Al₀.₂₅Ga₀.₇₅N, the HSE06 barrier for holes from Al₀.₂₅Ga₀.₇₅N into amorphous Si₃N₄, at its (0001) face, is 0.83 eV (19% of the latter layer's calculated gap) under one laboratory's measurement. For Si₃N₄ on the polar faces of Al₀.₂₅Ga₀.₇₅N, the HSE06 barrier for electrons from Al₀.₂₅Ga₀.₇₅N into amorphous Si₃N₄, at its (0001) face, is 0.70 eV (94%) over one laboratory's measurement. At the nitride's K centre (a dangling bond on Si with three N behind it), HSE06 had the neutral's spin on that Si, as measured, at 6 of 6 sites, and the measured negative U at 2 of 6 sites (with no value at 1). The mean of its two levels was 1.22 eV too low (27% of the gap). This is no independent check. "], "members": [{"member": "a dangling bond on Al, backed by three N, at H159, 0.7 Å into the Al₀.₂₅Ga₀.₇₅N from interface 1, the metal face, (0001), of Al₀.₂₅Ga₀.₇₅N under Si₃N₄", "HSE06": 0.19, "HISS": 0.19, "r²SCAN": 0.2}, {"member": "a dangling bond on Ga, backed by three N, at H160, 0.6 Å into the Al₀.₂₅Ga₀.₇₅N from interface 1, the metal face, (0001), of Al₀.₂₅Ga₀.₇₅N under Si₃N₄", "HSE06": 0.4, "HISS": 0.5, "r²SCAN": 0.39}, {"member": "a dangling bond on N, backed by two Ga and one Al, at H161, 1.0 Å into the Al₀.₂₅Ga₀.₇₅N from interface 2, the N face, (000-1), of Al₀.₂₅Ga₀.₇₅N under Si₃N₄", "note": "In HSE06 and r²SCAN the step between the relaxed ends differs from its name, as Si204–N237 also breaks and N14–Si204 also forms. In HSE06 and r²SCAN the end reacted as it relaxed, so it was relaxed again with N14–H293 and N7–H294 held apart, at about a learned potential's distance. It is no minimum, and energies that count from it depend on that distance. In HSE06 the end's H₂ is stretched, so it is bound to the site and not free. In HSE06 and r²SCAN the program warned that the band's barrier is doubtful. In HSE06 and r²SCAN no point of the path is higher than its end, which stands for the top. In HSE06 the path from the end has to climb at least 1.44 eV out of a well past the top, which is more than its barrier. So no rate is given that way. In HSE06 the path passes a well of at least 1.44 eV, so it is more than one step, and only one of its tops was climbed. In HSE06 the path dips at least 0.45 eV under its start on that side of the top, so the barrier from that dip is higher. In r²SCAN the path from the end has to climb at least 1.31 eV out of a well past the top, which is more than its barrier. So no rate is given that way. In r²SCAN the path passes a well of at least 1.31 eV, so it is more than one step, and only one of its tops was climbed. In r²SCAN the path dips at least 0.46 eV under its start on that side of the top, so the barrier from that dip is higher.", "HSE06": 0.0, "HISS": 0.0, "r²SCAN": 0.0}, {"member": "a dangling bond on N, backed by two Si and one Al, at H154, 1.2 Å into the amorphous Si₃N₄ from interface 1, the metal face, (0001), of Al₀.₂₅Ga₀.₇₅N under Si₃N₄", "note": "In HSE06 and r²SCAN the program warned that an end may lie above its minimum, which would make the barrier from it too low. In HSE06 and r²SCAN the end lies under 0.03 eV below the top, and so is hardly a minimum. In HSE06 the path from the end has to climb at least 1.31 eV out of a well past the top, which is more than its barrier. So no rate is given that way. In HSE06 the path passes a well of at least 1.31 eV, so it is more than one step, and only one of its tops was climbed. In r²SCAN the path from the end has to climb at least 1.14 eV out of a well past the top, which is more than its barrier. So no rate is given that way. In r²SCAN the path passes a well of at least 1.14 eV, so it is more than one step, and only one of its tops was climbed.", "HSE06": 0.03, "HISS": 0.06, "r²SCAN": 0.0}, {"member": "a dangling bond on N, backed by two Si and one Ga, at H158, 1.4 Å into the amorphous Si₃N₄ from interface 1, the metal face, (0001), of Al₀.₂₅Ga₀.₇₅N under Si₃N₄", "HSE06": 0.22, "HISS": 0.16}, {"member": "a dangling bond on N, backed by two Si, at H178, 5.2 Å into the amorphous Si₃N₄ from interface 1, the metal face, (0001), of Al₀.₂₅Ga₀.₇₅N under Si₃N₄", "note": "In HSE06 and r²SCAN the step between the relaxed ends differs from its name, as H160–Si201 also breaks and N177–N241 also forms. The two paths differ in whether Ga137–H160 changes, so some of the functionals' spread may come from that.", "r²SCAN": 1.31}, {"member": "a dangling bond on Si, backed by three N, at H166, 5.1 Å into the amorphous Si₃N₄ from interface 2, the N face, (000-1), of Al₀.₂₅Ga₀.₇₅N under Si₃N₄", "note": "In HSE06 and r²SCAN the end's H₂ is stretched, so it is bound to the site and not free. In r²SCAN another route's start, with the reactants placed otherwise, lies 0.22 eV under this one's, so the barrier from there is that much higher.", "HSE06": 0.58, "HISS": 0.66, "r²SCAN": 0.59}, {"member": "a dangling bond on Si, backed by three N, at H168, 1.0 Å into the amorphous Si₃N₄ from interface 2, the N face, (000-1), of Al₀.₂₅Ga₀.₇₅N under Si₃N₄", "note": "In HSE06 the step between the relaxed ends differs from its name, as N179–Si189 also breaks. In HSE06 and r²SCAN the end lies under 0.03 eV below the top, and so is hardly a minimum. The two paths differ in whether N179–Si189 changes, so some of the functionals' spread may come from that.", "HSE06": 0.02, "HISS": 0.04, "r²SCAN": 0.02}], "agreement": {"margin": 0.05, "all methods": {"on_each_member's_sign": {"agree": 4, "disagree": 0, "too_close_to_tell": 3}, "on_each_pair's_order": {"agree": 17, "disagree": 0, "too_close_to_tell": 4}}, "HISS against HSE06": {"on_each_member's_sign": {"agree": 4, "disagree": 0, "too_close_to_tell": 3}, "on_each_pair's_order": {"agree": 17, "disagree": 0, "too_close_to_tell": 4}, "mean_difference": 0.0243, "mean_absolute_difference_as_percent_of_the_mean_size": 20.1, "mean_absolute_difference_in_changes_between_members_as_percent_of_their_mean_size": 24.9}, "r²SCAN against HSE06": {"on_each_member's_sign": {"agree": 3, "disagree": 0, "too_close_to_tell": 3}, "on_each_pair's_order": {"agree": 12, "disagree": 0, "too_close_to_tell": 3}, "mean_difference": -0.00333, "mean_absolute_difference_as_percent_of_the_mean_size": 4.9, "mean_absolute_difference_in_changes_between_members_as_percent_of_their_mean_size": 6.2}}}, {"quantity": "the reaction energy, in eV", "methods_and_checks": ["Plane-wave PAW DFT, with waves that fade out about a cutoff of 510 eV and end at 561, the one k-point (¼, ¼, ¼) and 0.01 eV of Gaussian smearing. A learned potential proposed each route, and r²SCAN and HSE06 each relaxed its ends and its elastic band, unless a member's note says otherwise. The other hybrids are single points on HSE06's path, and the other functionals on r²SCAN's. Each member has its own lowest route, so the partner atoms can differ, as well as what the series changes. A route has a start and an end. Each is this route's own local minimum, with the reactants or the products side by side, and their lowest form can lie well under it. A site alone was relaxed once from the clean stack's structure, with no search for lower forms. Against 10 measured activation energies of H₂'s reaction with dangling bonds and of the H's loss, with zero-point terms, HSE06 was 0.35 eV off on average (16% of their size). That missed our marks, but beat predicting no change between like cases. The others' mean misses were: HISS 0.36 eV (17%), r²SCAN 0.39 eV (18%). At the Si and Ge of a channel, its barriers counted from H₂ in the gas were on average 0.33 eV too low (21%), and its energies to free an H atom 0.48 eV too high (18%). Some of the measured barriers count from H₂ dissolved in the oxide, which could move that first error by 0.1 eV (6%) either way. Those are all in Si, SiGe, SiC or SiO₂, and no other material's, passivant's or step's energy was checked. For Si₃N₄ on the polar faces of Al₀.₂₅Ga₀.₇₅N, the HSE06 barrier for holes from Al₀.₂₅Ga₀.₇₅N into amorphous Si₃N₄, at its (0001) face, is 0.83 eV (19% of the latter layer's calculated gap) under one laboratory's measurement. For Si₃N₄ on the polar faces of Al₀.₂₅Ga₀.₇₅N, the HSE06 barrier for electrons from Al₀.₂₅Ga₀.₇₅N into amorphous Si₃N₄, at its (0001) face, is 0.70 eV (94%) over one laboratory's measurement. At the nitride's K centre (a dangling bond on Si with three N behind it), HSE06 had the neutral's spin on that Si, as measured, at 6 of 6 sites, and the measured negative U at 2 of 6 sites (with no value at 1). The mean of its two levels was 1.22 eV too low (27% of the gap). This is no independent check. "], "members": [{"member": "a dangling bond on Al, backed by three N, at H159, 0.7 Å into the Al₀.₂₅Ga₀.₇₅N from interface 1, the metal face, (0001), of Al₀.₂₅Ga₀.₇₅N under Si₃N₄", "HSE06": 0.9, "HISS": 0.96, "r²SCAN": 0.89}, {"member": "a dangling bond on Ga, backed by three N, at H160, 0.6 Å into the Al₀.₂₅Ga₀.₇₅N from interface 1, the metal face, (0001), of Al₀.₂₅Ga₀.₇₅N under Si₃N₄", "HSE06": 0.94, "HISS": 0.96, "r²SCAN": 0.92}, {"member": "a dangling bond on N, backed by two Ga and one Al, at H161, 1.0 Å into the Al₀.₂₅Ga₀.₇₅N from interface 2, the N face, (000-1), of Al₀.₂₅Ga₀.₇₅N under Si₃N₄", "note": "In HSE06 and r²SCAN the step between the relaxed ends differs from its name, as Si204–N237 also breaks and N14–Si204 also forms. In HSE06 and r²SCAN the end reacted as it relaxed, so it was relaxed again with N14–H293 and N7–H294 held apart, at about a learned potential's distance. It is no minimum, and energies that count from it depend on that distance. In HSE06 the end's H₂ is stretched, so it is bound to the site and not free. In HSE06 and r²SCAN the program warned that the band's barrier is doubtful. In HSE06 and r²SCAN no point of the path is higher than its end, which stands for the top. In HSE06 the path from the end has to climb at least 1.44 eV out of a well past the top, which is more than its barrier. So no rate is given that way. In HSE06 the path passes a well of at least 1.44 eV, so it is more than one step, and only one of its tops was climbed. In HSE06 the path dips at least 0.45 eV under its start on that side of the top, so the barrier from that dip is higher. In r²SCAN the path from the end has to climb at least 1.31 eV out of a well past the top, which is more than its barrier. So no rate is given that way. In r²SCAN the path passes a well of at least 1.31 eV, so it is more than one step, and only one of its tops was climbed. In r²SCAN the path dips at least 0.46 eV under its start on that side of the top, so the barrier from that dip is higher.", "HSE06": 4.68, "HISS": 5.09, "r²SCAN": 4.03}, {"member": "a dangling bond on N, backed by two Si and one Al, at H154, 1.2 Å into the amorphous Si₃N₄ from interface 1, the metal face, (0001), of Al₀.₂₅Ga₀.₇₅N under Si₃N₄", "note": "In HSE06 and r²SCAN the program warned that an end may lie above its minimum, which would make the barrier from it too low. In HSE06 and r²SCAN the end lies under 0.03 eV below the top, and so is hardly a minimum. In HSE06 the path from the end has to climb at least 1.31 eV out of a well past the top, which is more than its barrier. So no rate is given that way. In HSE06 the path passes a well of at least 1.31 eV, so it is more than one step, and only one of its tops was climbed. In r²SCAN the path from the end has to climb at least 1.14 eV out of a well past the top, which is more than its barrier. So no rate is given that way. In r²SCAN the path passes a well of at least 1.14 eV, so it is more than one step, and only one of its tops was climbed.", "HSE06": 4.94, "HISS": 5.49, "r²SCAN": 4.17}, {"member": "a dangling bond on N, backed by two Si and one Ga, at H158, 1.4 Å into the amorphous Si₃N₄ from interface 1, the metal face, (0001), of Al₀.₂₅Ga₀.₇₅N under Si₃N₄", "HSE06": 4.99, "HISS": 5.37}, {"member": "a dangling bond on N, backed by two Si, at H178, 5.2 Å into the amorphous Si₃N₄ from interface 1, the metal face, (0001), of Al₀.₂₅Ga₀.₇₅N under Si₃N₄", "note": "In HSE06 and r²SCAN the step between the relaxed ends differs from its name, as H160–Si201 also breaks and N177–N241 also forms. The two paths differ in whether Ga137–H160 changes, so some of the functionals' spread may come from that.", "r²SCAN": 3.7}, {"member": "a dangling bond on Si, backed by three N, at H166, 5.1 Å into the amorphous Si₃N₄ from interface 2, the N face, (000-1), of Al₀.₂₅Ga₀.₇₅N under Si₃N₄", "note": "In HSE06 and r²SCAN the end's H₂ is stretched, so it is bound to the site and not free. In r²SCAN another route's start, with the reactants placed otherwise, lies 0.22 eV under this one's, so the barrier from there is that much higher.", "HSE06": 1.3, "HISS": 1.37, "r²SCAN": 1.22}, {"member": "a dangling bond on Si, backed by three N, at H168, 1.0 Å into the amorphous Si₃N₄ from interface 2, the N face, (000-1), of Al₀.₂₅Ga₀.₇₅N under Si₃N₄", "note": "In HSE06 the step between the relaxed ends differs from its name, as N179–Si189 also breaks. In HSE06 and r²SCAN the end lies under 0.03 eV below the top, and so is hardly a minimum. The two paths differ in whether N179–Si189 changes, so some of the functionals' spread may come from that.", "HSE06": 1.85, "HISS": 1.95, "r²SCAN": 1.82}], "agreement": {"margin": 0.05, "all methods": {"on_each_member's_sign": {"agree": 7, "disagree": 0}, "on_each_pair's_order": {"agree": 19, "disagree": 0, "too_close_to_tell": 2}}, "HISS against HSE06": {"on_each_member's_sign": {"agree": 7, "disagree": 0}, "on_each_pair's_order": {"agree": 19, "disagree": 0, "too_close_to_tell": 2}, "mean_difference": 0.227, "mean_absolute_difference_as_percent_of_the_mean_size": 8.1, "mean_absolute_difference_in_changes_between_members_as_percent_of_their_mean_size": 11.0}, "r²SCAN against HSE06": {"on_each_member's_sign": {"agree": 6, "disagree": 0}, "on_each_pair's_order": {"agree": 14, "disagree": 0, "too_close_to_tell": 1}, "mean_difference": -0.26, "mean_absolute_difference_as_percent_of_the_mean_size": 10.7, "mean_absolute_difference_in_changes_between_members_as_percent_of_their_mean_size": 18.0}}}]}